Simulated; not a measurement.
{"fragment": "SiCl2OC(CH3)(CHC(CH3)(O))", "formula": "SiC5H7O2Cl2", "face": "NiSi(111)", "about": "Part of a network of reactions for the thermal atomic layer deposition of NiSi on itself. The slab was cut from the crystal at rev-vdW-DF2's lattice (a = 5.156, b = 3.364, c = 5.600 Å), and is 8.2 Å thick, with its lowest 57% of atoms held and Ni and Si outermost. In rev-vdW-DF2 it had the lowest surface energy, by only 1 to 3%, of 39 endings of 9 low-index faces that aren't polar, each in its smallest cell, at chemical potentials midway between those of the film's equilibria with its two neighbouring solids. In rev-vdW-DF2's tests of this slab with Cl, CO and an adatom, a finer k-mesh than the energies' moved an energy of adsorption by up to 0.01 eV (0.8%), a wider cell (where the site was the same) by 0.009 eV (0.7%), and more held layers by 0.03 eV (2.3%), where the percentages are of those energies' mean size.", "method": "Plane-wave PAW DFT. rev-vdW-DF2 made the structures and vibrations, from starts that learned potentials proposed, and r²SCAN+rVV10, optB88-vdW and RPBE are single points on those structures. optB88-vdW is close kin to rev-vdW-DF2, so their agreement shows little, and RPBE has no dispersion, so it binds large fragments too weakly. A star marks what is adsorbed. Each fragment is alone in its cell on a clean face, where a film that grows is crowded and rough. Energies are electronic, with no zero-point energy unless they say so. The slab is Ni56Si64, with its lowest 68 atoms held, in a cell of 1.54 nm² by 25 Å, with a dipole correction. Its k-mesh is 2×2 shifted for structures and 3×3 shifted for energies, which are extrapolated from a Gaussian smearing of 0.2 eV. Each energy had a search for lower electronic states. rev-vdW-DF2's also tested for a magnet, and the other methods have spin only where it found one. Free molecules and solids were relaxed in rev-vdW-DF2 too, in cells and meshes of their own, and each method has one cutoff for them and the slab. Atoms count as bonded within 1.22 times the sum of their covalent radii plus 0.1 Å, and hollows of different stacking aren't told apart. Wavenumbers are with the slab held still, so by the reduced mass the stretch of a bond to one of its atoms is too low, by up to about half where that atom is much the lighter.", "search": "The learned potential PET-MAD relaxed 112 starts, which were made by docking it at random sites. It then tried 96 changes to the lowest. Another learned potential relaxed 144 more starts. DFT relaxed 4 of the proposed structures.", "known_errors": ["Against 9 binding energies of H, O and small molecules on Ru, Rh and Ir, derived from measurements, the mean absolute error was 0.33 eV (29% of the mean size) in rev-vdW-DF2, 0.49 (43%) in r²SCAN+rVV10, 0.33 (29%) in optB88-vdW and 0.29 (25%) in RPBE. In rev-vdW-DF2, all of them were too strong. RPBE's error is mostly that of NH₃ and two alkanes, which it binds too weakly or not at all. In rev-vdW-DF2, 7 differences between them of over 0.2 eV (0.61 on average) were 25% off, and 100% had the right sign. So rev-vdW-DF2 missed our pass mark (0.2 eV and 25%, with differences under 50% off and 85% right in sign). Trends between faces are barely tested. No measured case had a halogen, a precursor or a large ligand, or was on Mo or a compound.", "A random 75 early fragments were searched again, about three times as hard and from another seed. In rev-vdW-DF2 that found a state over 0.1 eV lower (3% of a mean formation energy) in 6 of them, by at most 0.8 eV. The larger ones among them had had about 50 to 65 starts on PET-MAD, where later ones have 112."], "first_starts_that_became_something_else_on_PET-MAD": {"SiClOC(CH3)(CHC(CH3)(O))* + Cl*": 22, "CH3CCHC(CH3)O* + SiCl2O*": 3, "SiOC(CH3)(CHC(CH3)(O))* + 2 Cl*": 2, "cyclo[C(CH3)CHC(CH3)OSiClO]* + Cl*": 2, "others": 3}, "formation_energy_eV": {"reaction": "5 CH4(g) + 2 H2O(g) + SiH4(g) + 2 HCl(g) → SiCl2OC(CH3)(CHC(CH3)(O))* + 11.5 H2(g)", "rev-vdW-DF2": 0.32, "r²SCAN+rVV10": 0.51, "optB88-vdW": 0.13, "RPBE": 3.84, "range": "3.71 eV, 309% of their mean size (0.38 eV without RPBE)", "signs": "agree"}, "in_rev-vdW-DF2": {"bonded": "C to 1 Si (×3); O to 1 Ni and 1 Si; Si to 1 Ni", "bonds_to_the_slab_Å": {"C5–Si(s)": [1.95], "O6–Si(s)": [1.75], "O6–Ni(s)": [2.07], "C7–Si(s)": [1.95], "C9–Si(s)": [1.99], "Si15–Ni(s)": [2.23]}, "own_bonds_Å": {"C1–C5": 1.52, "C5–O6": 1.51, "C5–C7": 1.54, "C7–C9": 1.57, "C9–C10": 1.52, "C9–O14": 1.44, "O14–Si15": 1.67, "Si15–Cl16": 2.12, "Si15–Cl17": 2.08}, "bader_charge_e": -2.58, "bader_charges_e": {"C1": 0.02, "C5": -0.23, "O6": -1.25, "C7": -0.58, "C9": -0.09, "C10": 0.03, "O14": -1.31, "Si15": 2.19, "Cl16": -0.74, "Cl17": -0.74}, "work_function_eV": {"clean": 4.92, "with_it": 5.03}, "d_band_centre_of_the_bonded_atoms_when_clean_eV": -1.95, "largest_move_of_a_slab_atom_Å": 0.77, "poses_and_their_eV_above_it_on_the_structures_mesh": [["C to 1 Si (×3); O to 1 Ni and 1 Si; Si to 1 Ni", 0.0], ["O to 1 Si; C to 1 Si (×2); Si to 1 Ni", 0.11], ["C to 1 Ni (×2); O to 1 Si; C to 1 Si; Si to 1 Si", 0.18]], "structure_Å": "C1 0.00 0.00 2.42; H2 -0.88 -0.62 2.17; H3 0.72 -0.62 2.96; H4 -0.33 0.81 3.09; C5 0.59 0.62 1.16; O6 -0.52 1.50 0.66; C7 1.82 1.52 1.39; H8 1.57 2.28 2.16; C9 3.18 0.85 1.79; C10 4.03 1.83 2.59; H11 3.53 2.06 3.54; H12 4.18 2.77 2.04; H13 5.02 1.40 2.81; O14 2.99 -0.32 2.62; Si15 3.20 -1.84 1.97; Cl16 5.13 -2.47 2.57; Cl17 1.97 -3.07 3.11; Si(s) 1.01 -0.62 -0.29; Si(s) -1.75 0.87 -0.43; Ni(s) -0.48 3.21 -0.49; Si(s) 2.07 2.40 -0.33; Si(s) 4.06 0.32 0.08; Ni(s) 2.95 -1.78 -0.25"}, "notes_on_the_results": {"doubts": ["It moves an atom of the slab by 0.77 Å, so it doesn't simply lie on the face as that was cut."]}, "run_times": ["a search for a fragment's poses with the learned potential PET-MAD (137 atoms): 1,173 s on 16 vCPUs (AMD EPYC).", "relaxations with a learned potential, and not DFT (137 atoms): 32 s on one shared H100.", "rev-vdW-DF2 relaxation of a slab, 5 runs (120 to 137 atoms): 55 to 264 s each on 16 vCPUs (AMD EPYC).", "rev-vdW-DF2 single point on a slab, with a search for lower electronic states, 3 runs (120 to 137 atoms): 33 to 584 s each on 16 vCPUs (AMD EPYC).", "r²SCAN+rVV10 single point on a slab, with a search for lower electronic states, 2 runs (120 to 137 atoms): 332 to 370 s each on 16 vCPUs (AMD EPYC).", "optB88-vdW single point on a slab, with a search for lower electronic states, 2 runs (120 to 137 atoms): 107 to 115 s each on 16 vCPUs (AMD EPYC).", "RPBE single point on a slab, with a search for lower electronic states, 2 runs (120 to 137 atoms): 55 to 73 s each on 16 vCPUs (AMD EPYC).", "rev-vdW-DF2 force constants of an adsorbate by finite differences in the DFT code, 3 runs (137 atoms): 722 to 1,370 s each on 16 vCPUs (AMD EPYC)."]}